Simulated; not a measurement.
{"formula": "Nb4ZnC2Sb", "space_group": "P-6m2", "property": "Bader charges", "method": {"name": "r²SCAN, with Bader's analysis of the density", "program": "our DFT code", "known_error": "In our tests on over 100 crystals, our DFT code's and VASP's mean charges of an element differed by 0.01 e in the median, and by about 0.3 e at most, in perchlorates, where our DFT code's match a calculation with all the electrons."}, "notes": ["A Bader charge is not an oxidation state: in a salt it's usually smaller, and in an alloy it also counts how the atoms share the space.", "Our own script averages the atoms' charges, and gives any maximum of the density on a bond between two like atoms of a non-metal or metalloid to those atoms.", "Electrons between the atoms, as in an electride, count as an atom's unless the density has a maximum there.", "The values leave out spin–orbit coupling."], "structure": {"cell": {"a": 3.256, "c": 13.242}, "sites": [["Nb", "2g", 0, 0, 0.336], ["Nb", "2h", "1/3", "2/3", 0.1617], ["Zn", "1a", 0, 0, 0], ["C", "2i", "2/3", "1/3", 0.2464], ["Sb", "1d", "1/3", "2/3", 0.5]], "relaxed_in": "r²SCAN", "starting_structure": "a calculated one from the Open Quantum Materials Database"}, "values": {"mean_charges_e": {"Nb": 1.31, "Zn": -0.67, "C": -1.89, "Sb": -0.79}, "mean_basin_volumes_Å3": {"Nb": 13.8, "Zn": 19.7, "C": 11.7, "Sb": 23.4}}, "ground_state": {"method": "r²SCAN", "program": "our DFT code", "energy_above_hull_meV_per_atom": 107, "magnetic_order": "none"}, "run_times": {"this_property": ["Our DFT code, r²SCAN single point with Bader charges (8 atoms, 900 k-points): 56 s on 4 vCPUs (Intel Xeon)."]}}